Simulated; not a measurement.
{"formula": "YPt2In2", "space_group": "P-3m1", "property": "Bader charges", "method": {"name": "r²SCAN, with Bader's analysis of the density", "program": "our DFT code", "known_error": "In our tests on over 100 crystals, our DFT code's and VASP's mean charges of an element differed by 0.01 e in the median, and by about 0.3 e at most, in perchlorates, where our DFT code's match a calculation with all the electrons."}, "notes": ["A Bader charge is not an oxidation state: in a salt it's usually smaller, and in an alloy it also counts how the atoms share the space.", "Our own script averages the atoms' charges, and gives any maximum of the density on a bond between two like atoms of a non-metal or metalloid to those atoms.", "Electrons between the atoms, as in an electride, count as an atom's unless the density has a maximum there.", "The values leave out spin–orbit coupling."], "caution": "The crystal's structure or ground state is in some doubt; see the notes after the results.", "structure": {"cell": {"a": 4.781, "c": 5.479}, "sites": [["Y", "1a", 0, 0, 0], ["Pt", "2d", "1/3", "2/3", 0.1676], ["In", "2d", "1/3", "2/3", 0.654]], "relaxed_in": "r²SCAN", "starting_structure": "a calculated one from the Alexandria database"}, "values": {"mean_charges_e": {"Y": 1.79, "Pt": -1.43, "In": 0.53}, "mean_basin_volumes_Å3": {"Y": 14.9, "Pt": 26.3, "In": 20.5}}, "ground_state": {"method": "r²SCAN", "program": "our DFT code", "energy_above_hull_meV_per_atom": 45, "magnetic_order": "none"}, "notes_on_the_results": {"notes": ["The remaining notes are on the crystal's structure and ground state.", "Another structure of this formula, one built by analogy with a form of CePt₂In₂, in space group P2_1/m, lies 22 meV per atom below the crystal."]}, "run_times": {"this_property": ["Our DFT code, r²SCAN single point with Bader charges (5 atoms, 972 k-points): 22 s on 4 vCPUs (Intel Xeon)."]}}